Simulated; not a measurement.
{"formula": "MnCO3", "space_group": "P2/c", "property": "band gap and magnetic moments under pressure", "method": {"name": "r²SCAN+U (U = 1.7 eV on Mn), from cells of slightly less and more volume with the shape and atoms relaxed, at 0 K", "program": "dft", "known_error": "In our tests of r²SCAN on nine mostly stiff crystals without moments, the gap's dE/d ln V was on average 1.0 eV from the measured one and its dE/dP 7 meV per GPa, though a soft crystal's error per GPa can be many times that, and those tests say nothing of a magnet's slopes."}, "notes": ["The remaining notes are on the crystal's structure and ground state.", "A real form can lie above another if it is made at high pressure or temperature. DFT can also misrank two forms, as r²SCAN puts rutile above anatase, and hcp Co above bcc.", "In our tests on oxides of divalent Mn or Ni, the gap in r²SCAN with a U was mostly too narrow, by up to 1.8 eV.", "r²SCAN+U can choose the wrong magnetic order, or give one to a crystal that really has none."], "structure": {"cell": {"a": 3.81, "b": 4.796, "c": 6.105, "beta": 106.09}, "sites": [["Mn", "2e", 0, 0.1864, 0.25], ["C", "2f", 0.5, 0.6859, 0.25], ["O", "2f", 0.5, 0.4174, 0.25], ["O", "4g", 0.2365, 0.1789, 0.6158]], "relaxed_in": "r²SCAN+U (U = 1.7 eV on Mn)", "starting_structure": "a calculated one from the Materials Project"}, "values": {"gap_slope_with_pressure_meV_per_GPa": -35.1, "gap_slope_with_log_volume_eV": 3.7, "least_direct_gap_slope_with_log_volume_eV": 2.7, "log_moment_slope_with_log_volume": 0.07, "hydrostatic_bulk_modulus_GPa": 105}, "measured": ["Measured on MnCO3 (R-3c): bulk modulus 107 GPa.", "Measured on MnCO3 (rhodochrosite, R-3c): bulk modulus 114 GPa."], "ground_state": {"method": "r²SCAN+U", "program": "dft", "energy_above_hull_meV_per_atom": 35, "band_gap_eV": 4.21, "magnetic_order": "antiferromagnetic"}, "notes_on_the_results": {"notes": ["With 2% less and more volume (steps of 0.02 in ln V), and the shape and atoms relaxed, in the same magnetic order, the pressure changes by +2.20 and −2.01 GPa, which is a bulk modulus of 105 GPa. Each 1% of volume changes a by 0.40%, b by 0.27% and c by 0.44%, and the angles too.", "The r²SCAN+U gap changes by −78 meV when squeezed and by +70 meV when stretched, so dE/d ln V is 3.70 eV and dE/dP is −35.1 meV per GPa.", "The least direct gap changes by −58 meV when squeezed and by +50 meV when stretched, so its dE/d ln V is 2.70 eV and its dE/dP is −25.7 meV per GPa.", "The integral of the spin density's size, which is 0.98 μB per atom, changes by −0.14% when squeezed and by +0.13% when stretched, so d ln m/d ln V is 0.07.", "The remaining notes are on the crystal's structure and ground state.", "The crystal's relaxation began in space group P-1 with 10 atoms in the primitive cell, and ended within 0.03 Å of the higher symmetry of space group P2/c.", "The crystal lies 35 meV per atom above another structure of this formula, a measured one (COD 2101387) in space group R-3c."]}, "run_times": {"this_property": ["r²SCAN+U relaxation in a fixed cell, 9 runs (20 atoms, 160 k-points, spin-polarised): from 19 s (1 step) to 41 s (6 steps) on 16 vCPUs (AMD EPYC), summing to 4.7 min.", "r²SCAN+U single point with band energies, 3 runs (20 atoms, 160 k-points, bands at 97 k-points, spin-polarised): 20 to 23 s each on 16 vCPUs (AMD EPYC), summing to 65 s.", "Together these used 92 vCPU-minutes."]}}